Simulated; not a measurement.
{"formula": "LaAu2ZnSi", "space_group": "I-4m2", "property": "Mössbauer parameters", "of": {"nucleus": "197Au"}, "method": {"name": "r²SCAN", "program": "dft", "known_error": "Those of linear gold(I) were 11 to 38% too small, and those of square-planar gold(III) up to 1.9 mm/s off, most of all where the measured one is near zero."}, "notes": ["Spin–orbit coupling is left out, which can move the gradients at and beside Au. In our tests it moved some heavy elements' by next to nothing, and Bi's in Bi₂Se₃ by over half.", "The line was fitted to shifts from −1.47 to +2.45 mm/s, so one outside that range may be further off."], "structure": {"cell": {"a": 4.403, "c": 10.494}, "sites": [["La", "2a", 0, 0, 0], ["Au", "4e", 0, 0, 0.3688], ["Zn", "2c", 0, 0.5, 0.25], ["Si", "2d", 0, 0.5, 0.75]], "relaxed_in": "r²SCAN", "starting_structure": "a calculated one from the Open Quantum Materials Database"}, "values": {"sites": {"Au": {"isomer_shift_mm_per_s": null, "quadrupole_splitting_mm_per_s": 1.44, "Vzz_1e21_V_per_m2": 12.5, "asymmetry": 0.73, "Vzz_axis": "at right angles to c"}}}, "ground_state": {"method": "r²SCAN", "program": "dft", "energy_above_hull_meV_per_atom": 52, "magnetic_order": "none"}, "notes_on_the_results": {"notes": ["The parameters are for atoms at rest. Velocities are for the γ ray of 77.3 keV. The splitting has the sign of eQVzz, for the ground level's tabulated quadrupole moment Q of +547 mb (Stone, IAEA, INDC(NDS)-0833, 2021).", "At Au the isomer shift comes out as +4.52 mm/s.", "By Löwdin's projections in the DFT code, Au's d orbitals hold 9.59 electrons, and dxy + dx²−y² − (dxz + dyz)/2 − dz² is −0.02, with z along the axis of Vzz. These counts move charge from anions to cations, so they compare only between sites with like neighbours, and to about 0.03 electron. A positive imbalance makes Vzz more positive, but uneven p orbitals, which aren't counted, often outweigh it.", "The isomer shift is against a source in Pt, from the density at the nucleus by a straight line that is fitted to the measured shifts of 12 sites. It misses those by nearly a fifth of their range, so the shift isn't given as a value."]}, "run_times": {"this_property": ["r²SCAN single point with electric field gradients (5 atoms, 4,000 k-points): 72 s on 4 vCPUs (Intel Xeon).", "r²SCAN single point with electric field gradients on a coarser k-mesh as a check (5 atoms, 1,944 k-points): 27 s on 4 vCPUs (Intel Xeon).", "r²SCAN single point (5 atoms, 864 k-points): 24 s on 4 vCPUs (Intel Xeon).", "Together these used 8.2 vCPU-minutes."]}}